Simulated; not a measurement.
{"formula": "La6CoIr2", "space_group": "P2_1/c", "property": "plasma frequency and Fermi velocity", "method": {"name": "r²SCAN", "program": "The DFT code and BoltzTraP2 26.3.1", "known_error": "In our tests on 28 metals, its plasma frequencies missed the measured ones by 13% in the median and were mostly too high, most of all in the magnets Fe and FeSn, at 1.7 and 2.6 times the measured."}, "notes": ["BoltzTraP2 interpolated the bands from 2170 irreducible k-points. The sums over the Fermi surface are at 300 K, without spin–orbit coupling. The plasma frequency is Drude's, unscreened. All electrons are taken to have one mean free path λ, which isn't calculated. Correlations that make electrons heavier are left out.", "The remaining notes are on the crystal's structure and ground state.", "r²SCAN puts the magnetic metals Cr, Fe and Co too low in energy beside many of their compounds, so one that has been made can seem unstable, most of all where that element is among its competing phases."], "values": {"plasma_frequency_eV": 2.01, "rms_fermi_velocity_1e5_m_per_s": 2.07, "resistivity_times_mean_free_path_1e-16_ohm_m2": 27.5, "lowest_plasma_frequency_eV": 1.94, "highest_plasma_frequency_eV": 2.06, "resistivity_times_mean_free_path_along_best_axis_1e-16_ohm_m2": 26.1, "resistivity_times_mean_free_path_along_worst_axis_1e-16_ohm_m2": 28.4}, "structure": {"cell": {"a": 6.93, "b": 7.418, "c": 12.223, "beta": 120.64}, "sites": [["La", "4e", 0.074, 0.0684, 0.2416], ["La", "4e", 0.2721, 0.686, 0.0895], ["La", "4e", 0.3704, 0.1734, 0.0604], ["Co", "2a", 0, 0, 0], ["Ir", "4e", 0.3227, 0.106, 0.7813]], "relaxed_in": "r²SCAN", "starting_structure": "a calculated one from the Alexandria database"}, "ground_state": {"method": "r²SCAN", "program": "dft", "energy_above_hull_meV_per_atom": 56, "magnetic_order": "none"}, "notes_on_the_results": {"notes": ["The plasma frequency is 2.06 eV at 24° from the normal to the bc plane, 2.02 along b and 1.94 at 3° from [10−1], with a root mean square of 2.01. On their own k-mesh, these sums have 1.08 states per eV and atom at the Fermi level.", "The resistivity times λ is 26.1 × 10⁻¹⁶ Ω m² at 24° from the normal to the bc plane, 28.2 along b and 28.4 at 3° from [10−1], with a harmonic mean of 27.5."]}, "run_times": {"this_property": ["r²SCAN single point with band energies, 12 runs (18 atoms, 90 k-points): from 36 s (bands at 45 k-points) to 4.0 min (bands at 723 k-points) on 16 vCPUs, summing to 24 min.", "BoltzTraP2, band interpolation and Boltzmann transport, 5 runs (18 atoms, 12 bands): from 3 s (45 irreducible k-points) to 29 s (2,170 irreducible k-points) on 4 vCPUs (AMD EPYC), summing to 45 s.", "Together these used 6.4 vCPU-hours."]}}